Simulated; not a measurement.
{"formula": "Y6MoO12", "space_group": "R-3", "property": "phonon spectrum", "method": {"name": "harmonic phonons by finite displacements in r²SCAN", "program": "The DFT code for the forces and phonopy 4.13 for the interpolation, with our own scripts for the force constants and sums", "known_error": "In our tests of r²SCAN on insulators without moments, the highest optical frequency at Γ, without any longitudinal shift, was typically 1.3% from the measured one (91 crystals) and the entropy at 298 K 1.2% (62), with nine in ten within about 6 and 4%, but one soft polar mode was 30% too low."}, "notes": ["The force constants are from frozen waves at 4 distinct wavevectors, on a superlattice that is at least 12 Å across.", "The LO–TO splitting is from Born charges and ε∞ found by perturbation theory with r²SCAN.", "The sums over the modes are given whether or not the crystal survives to each temperature, and leave out anharmonicity and thermal expansion.", "An instability between the calculated wavevectors could be missed, as could a weak one to a uniform strain.", "The Debye temperature is that of a Debye spectrum with the same mean frequency, and can lie far from the usual one, which rests on the sound waves.", "The dispersion's lines are in the reciprocal axes of the conventional cell, and run from Γ up to the wave that doubles the primitive cell. A point with * is interpolated, which is least sure for the lowest branches, and can make a real mode imaginary. At ζ = 0 the longitudinal modes have their shift for that direction.", "Wavevectors q are in the reciprocal axes of the conventional cell. After ≡ comes the shortest equivalent one.", "The remaining notes are on the crystal's structure and ground state.", "The gap in r²SCAN is typically 20 to 30% too narrow, by our tests."], "structure": {"cell": {"a": 9.75, "c": 9.326}, "sites": [["Y", "18f", 0.0424, 0.2551, 0.6439], ["Mo", "3a", 0, 0, 0], ["O", "18f", 0.032, 0.2235, 0.4003], ["O", "18f", 0.038, 0.1828, 0.8879]], "relaxed_in": "r²SCAN", "starting_structure": "a calculated one from the Materials Cloud three-dimensional crystals database, as copied in the data set Massive Atomic Diversity"}, "values": {"has_imaginary_modes": false, "highest_frequency_cm-1": 763, "optical_frequencies_at_gamma_cm-1": [112, 112, 122, 122, 126, 148, 157, 157, 160, 160, 169, 191, 206, 212, 212, 215, 215, 246, 252, 252, 259, 268, 288, 288, 315, 334, 334, 339, 339, 352, 367, 367, 383, 391, 391, 392, 412, 428, 428, 436, 436, 464, 484, 528, 528, 537, 555, 555, 571, 579, 579, 643, 643, 761], "frequencies_at_zone_boundary_cm-1": {"q = (0, 1/2, 1)": [70, 92, 105, 112, 114, 123, 128, 134, 138, 143, 159, 159, 169, 170, 183, 190, 203, 207, 220, 227, 239, 239, 249, 253, 278, 280, 307, 327, 329, 331, 333, 337, 355, 366, 382, 385, 397, 400, 410, 420, 430, 447, 449, 458, 474, 509, 523, 523, 529, 552, 584, 610, 617, 625, 629, 692, 758], "q = (1/2, 0, 1/2)": [82, 88, 91, 94, 112, 119, 122, 129, 134, 148, 149, 156, 168, 179, 184, 194, 207, 208, 222, 238, 243, 250, 256, 262, 265, 283, 298, 317, 332, 334, 337, 342, 356, 358, 373, 390, 401, 406, 414, 421, 432, 441, 446, 458, 494, 498, 516, 531, 540, 542, 574, 591, 608, 626, 644, 683, 760], "q = (0, 0, 3/2) ≡ (0, 1, 1/2)": [84, 84, 100, 126, 127, 132, 132, 132, 132, 151, 151, 165, 165, 166, 174, 174, 197, 197, 212, 219, 247, 250, 250, 257, 274, 274, 305, 323, 323, 329, 329, 344, 354, 373, 373, 384, 390, 416, 416, 431, 431, 434, 449, 449, 497, 520, 520, 520, 520, 547, 557, 604, 644, 644, 661, 661, 756]}, "dispersion_cm-1": {"(ζ, 0, 0)": {"ζ = 0": [0, 0, 0, 112, 112, 122, 126, 142, 148, 157, 160, 160, 169, 187, 191, 206, 212, 212, 215, 231, 246, 252, 256, 259, 268, 288, 288, 315, 334, 339, 339, 352, 355, 367, 383, 391, 391, 392, 402, 412, 428, 436, 436, 464, 484, 509, 528, 537, 555, 555, 566, 571, 579, 643, 643, 695, 761], "ζ = 3/4*": [84, 86, 100, 108, 115, 121, 123, 133, 148, 150, 153, 160, 168, 173, 188, 191, 206, 209, 215, 217, 228, 242, 248, 266, 281, 295, 306, 323, 327, 331, 331, 337, 350, 363, 374, 384, 404, 405, 414, 421, 428, 440, 449, 458, 469, 515, 520, 525, 528, 552, 583, 597, 615, 629, 648, 682, 760], "ζ = 3/2": [70, 92, 105, 112, 114, 123, 128, 134, 138, 143, 159, 159, 169, 170, 183, 190, 203, 207, 220, 227, 239, 239, 249, 253, 278, 280, 307, 327, 329, 331, 333, 337, 355, 366, 382, 385, 397, 400, 410, 420, 430, 447, 449, 458, 474, 509, 523, 523, 529, 552, 584, 610, 617, 625, 629, 692, 758]}, "(ζ, ζ, 0)": {"ζ = 0": [0, 0, 0, 112, 112, 122, 126, 142, 148, 157, 160, 160, 169, 187, 191, 206, 212, 212, 215, 231, 246, 252, 256, 259, 268, 288, 288, 315, 334, 339, 339, 352, 355, 367, 383, 391, 391, 392, 402, 412, 428, 436, 436, 464, 484, 509, 528, 537, 555, 555, 566, 571, 579, 643, 643, 695, 761], "ζ = 1/3*": [61, 78, 103, 114, 115, 123, 128, 135, 140, 148, 149, 152, 169, 176, 179, 193, 208, 213, 215, 232, 244, 245, 246, 264, 273, 276, 303, 322, 325, 332, 339, 341, 351, 363, 384, 385, 399, 405, 408, 423, 427, 438, 451, 456, 485, 504, 518, 523, 535, 551, 581, 603, 605, 629, 637, 692, 761], "ζ = 1/2": [70, 92, 105, 112, 114, 123, 128, 134, 138, 143, 159, 159, 169, 170, 183, 190, 203, 207, 220, 227, 239, 239, 249, 253, 278, 280, 307, 327, 329, 331, 333, 337, 355, 366, 382, 385, 397, 400, 410, 420, 430, 447, 449, 458, 474, 509, 523, 523, 529, 552, 584, 610, 617, 625, 629, 692, 758]}, "(0, 0, ζ)": {"ζ = 0": [0, 0, 0, 112, 112, 122, 122, 126, 148, 157, 157, 160, 160, 169, 193, 206, 212, 212, 215, 215, 247, 252, 252, 268, 271, 288, 288, 334, 334, 339, 339, 352, 367, 367, 381, 391, 391, 392, 412, 428, 428, 436, 436, 464, 468, 528, 528, 537, 547, 555, 555, 579, 579, 643, 643, 664, 761], "ζ = 3/4*": [87, 87, 96, 110, 110, 117, 121, 121, 151, 151, 157, 157, 166, 176, 181, 201, 203, 203, 219, 219, 232, 245, 245, 265, 294, 294, 304, 326, 326, 334, 337, 337, 358, 361, 361, 389, 406, 406, 421, 421, 426, 433, 453, 457, 457, 521, 521, 534, 534, 546, 569, 610, 610, 620, 662, 662, 757], "ζ = 3/2": [84, 84, 100, 126, 127, 132, 132, 132, 132, 151, 151, 165, 165, 166, 174, 174, 197, 197, 212, 219, 247, 250, 250, 257, 274, 274, 305, 323, 323, 329, 329, 344, 354, 373, 373, 384, 390, 416, 416, 431, 431, 434, 449, 449, 497, 520, 520, 520, 520, 547, 557, 604, 644, 644, 661, 661, 756]}}, "density_of_states": {"bin_width_cm-1": 40, "percent_of_modes": [0, 2, 7, 11, 8, 8, 8, 4, 10, 7, 8, 5, 4, 6, 3, 4, 2, 1, 1, 1]}, "mean_frequency_cm-1": 334, "mean_frequency_by_element_cm-1": {"Y": 190, "Mo": 249, "O": 413}, "debye_temperature_of_the_mean_frequency_K": 641, "widest_gap_cm-1": 61, "branch_groups": [{"branches": 56, "range_cm-1": [0, 695], "kinetic_energy_percent": {"O": 63, "Y": 32}}, {"branches": 1, "range_cm-1": [756, 763], "kinetic_energy_percent": {"O": 99}}], "zero_point_energy_meV_per_atom": 62.2, "vibrational_free_energy_meV_per_atom": {"50 K": 62, "100 K": 61, "200 K": 52, "298 K": 35, "600 K": -54, "1000 K": -227}, "vibrational_entropy_J_per_K_mol_atoms": {"50 K": 1.1, "100 K": 4.6, "200 K": 12.9, "298 K": 20.0, "600 K": 35.2, "1000 K": 47.5}, "isochoric_heat_capacity_J_per_K_mol_atoms": {"50 K": 2.7, "100 K": 8.1, "200 K": 15.8, "298 K": 19.7, "600 K": 23.4, "1000 K": 24.3}, "isochoric_specific_heat_at_298_K_J_per_g_K": 0.455, "mean_on_site_force_constant_N_per_m": {"Y": 239, "Mo": 474, "O": 184}, "rms_displacement_along_one_axis_at_298_K_Å": {"Y": 0.068, "Mo": 0.059, "O": 0.081}, "rms_displacement_along_one_axis_at_0_K_Å": {"Y": 0.035, "Mo": 0.031, "O": 0.056}, "rms_displacement_by_axis_at_298_K_Å": {"Y": {"c": 0.066, "perpendicular to c": 0.069}, "Mo": {"c": 0.06, "perpendicular to c": 0.058}, "O": {"c": 0.078, "perpendicular to c": 0.082}}}, "ground_state": {"method": "r²SCAN", "program": "dft", "energy_above_hull_meV_per_atom": 0, "magnetic_order": "none"}, "notes_on_the_results": {"notes": ["The optical frequencies at Γ are without the shift of the longitudinal modes, which takes none above the highest.", "The zone's boundary is listed only where a wave doubles the cell. The softest mode there has 76% of its kinetic energy on Y and 24% on O, and moves the atoms mostly perpendicular to c."]}, "run_times": {"this_property": ["r²SCAN single point, 92 runs: from 10 s (19 atoms, 72 k-points) to 32 s (38 atoms, 36 k-points) on 16 vCPUs (AMD EPYC), summing to 34 min.", "r²SCAN DFPT permittivity and Born charges with their ground state (19 atoms, 81 k-points, further k-points of its own for the field's response): 16 s on 16 vCPUs (AMD EPYC).", "phonopy, phonon spectrum and thermal properties from given force constants (19 atoms): 4 s on 4 vCPUs (AMD EPYC).", "phonopy, phonon density of states from given force constants (19 atoms): 3 s on 4 vCPUs (AMD EPYC).", "phonopy, phonon dispersion from given force constants (19 atoms): 2 s on 4 vCPUs (AMD EPYC).", "Together these used 9.1 vCPU-hours."]}}